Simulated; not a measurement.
{"material": "Cu(111) on TaSi₂(0001) (C40 structure)", "family": "metal films on silicides and a germanide", "design": {"metal": "Cu(111)", "substrate": "TaSi2(0001)"}, "interface": "Cu(111) on TaSi₂(0001) (C40 structure)", "metal_structure": "fcc", "model": "A clean film on a clean face, at 0 K. It is strained to a common cell with at least six of its atoms to a layer, and never to a smaller one or a multiple of that, even where the two lattices match, so it usually meets the face at many different sites. The work of adhesion is the work to part them, or twice the metal's surface energy if that is less. The contact angle follows from it by the Young–Dupré equation.", "method": "r²SCAN+rVV10 with PAW at 450 eV, in the DFT code. The learned potential PET-MAD searched for the face's reconstruction and the film's placing, and DFT relaxed the lowest that it found, with the ceramic's lower half held and the film's outer layers rigid. There is no dipole correction. Each material's crystal and surface energy, and an insulator's band edges, were calculated once beforehand, and aren't among this design's timed runs.", "check_against_measurements": {"summary": "No measurement of wetting was found for these crystals, so the values are unchecked. On insulating oxides and halides, the same method's changes were 0.73 J/m² off, against 0.84 for predicting none.", "properties": {}}, "known_limit": "The work to part is the strained film's, while the metal's surface energy is the unstrained one. The contact angle, the cap on the work of adhesion and any interface energy therefore mix the two, and may be biased where the strain changes the film's area by over 5%, as it does in this cell. The size of that bias wasn't calculated.", "work_of_adhesion_J_per_m2": 3.43, "work_to_part_J_per_m2": 3.43, "work_to_part_before_sides_relax_J_per_m2": 3.84, "work_to_part_by_PET_MAD_J_per_m2": 2.97, "contact_angle_degrees": 32, "metal_surface_energy_J_per_m2": 1.85, "ceramic_surface_energy_mean_of_both_faces_J_per_m2": 2.76, "first_layer_above_highest_ceramic_atom_angstrom": 1.93, "first_layer_to_nearest_ceramic_atom": {"Cu–Ta": {"least_angstrom": 2.47, "mean_angstrom": 2.83}, "Cu–Si": {"least_angstrom": 2.29, "mean_angstrom": 2.49}}, "in_the_top_angstrom_of_a_cell_of_the_bare_face": "2 Si and 1 Ta", "area_angstrom2": 78.7, "film_principal_strains": [0.0501, 0.0501], "angle_as_laid_between_film_shortest_in_plane_bond_and_face_shortest_repeat_degrees": 13.9, "k_mesh": [3, 3, 1], "crystals": ["TaSi₂ is indexed in P6422, with a = 4.767 Å, c = 6.556 Å, as DFT relaxed it. It started from the Crystallography Open Database's entry 1532207, which PET-MAD relaxed first."], "structure_relaxed_by_PET_MAD": {"cell_angstrom": [[9.533, 0.0, 0.0], [-4.767, 8.256, 0.0], [0.0, 0.0, 30.264]], "elements": ["Ta", "Ta", "Ta", "Ta", "Si", "Si", "Si", "Si", "Si", "Si", "Si", "Si", "Ta", "Ta", "Ta", "Ta", "Si", "Si", "Si", "Si", "Si", "Si", "Si", "Si", "Ta", "Ta", "Ta", "Ta", "Si", "Si", "Si", "Si", "Si", "Si", "Si", "Si", "Ta", "Ta", "Ta", "Ta", "Si", "Si", "Si", "Si", "Si", "Si", "Si", "Si", "Ta", "Ta", "Ta", "Ta", "Si", "Si", "Si", "Si", "Si", "Si", "Si", "Si", "Ta", "Ta", "Ta", "Ta", "Si", "Si", "Si", "Si", "Si", "Si", "Si", "Si", "Cu", "Cu", "Cu", "Cu", "Cu", "Cu", "Cu", "Cu", "Cu", "Cu", "Cu", "Cu", "Cu", "Cu", "Cu", "Cu", "Cu", "Cu", "Cu", "Cu", "Cu", "Cu", "Cu", "Cu", "Cu", "Cu", "Cu", "Cu", "Cu", "Cu", "Cu", "Cu", "Cu", "Cu", "Cu", "Cu", "Cu", "Cu", "Cu", "Cu", "Cu", "Cu", "Cu", "Cu", "Cu", "Cu", "Cu", "Cu", "Cu", "Cu", "Cu", "Cu"], "positions_angstrom": [[2.385, 0.001, 5.676], [0.001, 4.129, 5.676], [7.151, 0.001, 5.676], [4.768, 4.129, 5.676], [0.022, 1.412, 5.501], [-2.362, 5.54, 5.501], [4.788, 1.412, 5.501], [2.405, 5.54, 5.501], [2.365, 2.716, 5.5], [-0.019, 6.844, 5.5], [7.131, 2.716, 5.5], [4.748, 6.844, 5.5], [-1.191, 2.064, 7.782], [-3.574, 6.192, 7.782], [3.576, 2.064, 7.782], [1.192, 6.192, 7.782], [1.261, 3.483, 7.76], [-1.122, 7.611, 7.76], [6.027, 3.483, 7.76], [3.644, 7.611, 7.76], [1.124, 0.645, 7.76], [-1.26, 4.773, 7.76], [5.89, 0.645, 7.76], [3.507, 4.773, 7.76], [1.192, 2.064, 9.962], [-1.192, 6.192, 9.962], [5.958, 2.064, 9.962], [3.575, 6.192, 9.962], [3.632, 0.655, 9.962], [1.249, 4.783, 9.962], [8.399, 0.655, 9.962], [6.016, 4.783, 9.962], [-1.249, 3.473, 9.962], [-3.632, 7.601, 9.962], [3.518, 3.473, 9.962], [1.134, 7.601, 9.962], [2.38, 0.0, 12.155], [-0.003, 4.126, 12.156], [7.15, -0.001, 12.147], [4.76, 4.127, 12.147], [0.004, 1.309, 12.146], [-2.384, 5.445, 12.153], [4.773, 1.313, 12.152], [2.377, 5.449, 12.154], [2.378, 2.817, 12.147], [-0.001, 6.936, 12.154], [7.141, 2.813, 12.152], [4.77, 6.933, 12.155], [-1.19, 2.055, 14.318], [-3.576, 6.187, 14.351], [3.572, 2.074, 14.319], [1.191, 6.198, 14.352], [1.244, 3.462, 14.352], [-1.122, 7.621, 14.325], [6.007, 3.478, 14.329], [3.646, 7.61, 14.312], [1.138, 0.671, 14.352], [-1.263, 4.765, 14.326], [5.907, 0.654, 14.332], [3.503, 4.782, 14.314], [1.193, 2.065, 16.542], [-1.185, 6.189, 16.434], [5.95, 2.064, 16.432], [3.574, 6.198, 16.426], [3.674, 0.681, 16.542], [1.11, 4.789, 16.542], [8.304, 0.596, 16.545], [5.947, 4.799, 16.673], [-1.3, 3.44, 16.542], [-3.463, 7.597, 16.54], [3.602, 3.547, 16.542], [1.203, 7.587, 16.685], [0.108, 6.58, 18.735], [2.57, 7.104, 18.734], [0.853, 9.006, 18.753], [-1.009, 10.632, 18.583], [2.256, 4.437, 18.563], [4.913, 7.979, 18.525], [3.376, 10.024, 18.6], [1.518, 11.643, 18.736], [4.587, 5.296, 18.72], [-2.059, 8.257, 18.564], [5.96, 10.322, 19.028], [9.235, 4.115, 18.53], [7.045, 5.807, 18.72], [0.525, 5.024, 20.686], [3.044, 5.669, 20.694], [1.188, 7.572, 20.76], [-0.696, 9.417, 20.704], [-2.384, 11.421, 20.749], [5.584, 6.328, 20.707], [3.723, 8.268, 20.68], [1.903, 10.125, 20.705], [4.841, 3.749, 20.695], [8.15, 6.926, 20.69], [6.293, 8.74, 20.747], [4.416, 10.82, 20.751], [7.452, 4.399, 20.699], [0.82, 3.554, 22.708], [3.386, 4.189, 22.708], [1.553, 6.095, 22.708], [-0.28, 8.0, 22.708], [-2.114, 9.905, 22.708], [5.953, 4.824, 22.708], [4.12, 6.73, 22.708], [2.286, 8.635, 22.708], [0.453, 10.54, 22.708], [8.52, 5.46, 22.708], [6.686, 7.365, 22.708], [4.853, 9.27, 22.708], [3.02, 11.175, 22.708], [0.086, 6.518, 24.764], [2.653, 7.153, 24.764], [0.82, 9.058, 24.764], [-1.014, 10.964, 24.764], [1.92, 4.613, 24.764], [5.22, 7.788, 24.764], [3.386, 9.693, 24.764], [1.553, 11.599, 24.764], [4.486, 5.248, 24.764], [-1.747, 8.423, 24.764], [5.953, 10.328, 24.764], [8.886, 3.978, 24.764], [7.053, 5.883, 24.764]]}, "structure_relaxed_by_DFT": {"cell_angstrom": [[9.533, 0.0, 0.0], [-4.767, 8.256, 0.0], [0.0, 0.0, 30.264]], "elements": ["Ta", "Ta", "Ta", "Ta", "Si", "Si", "Si", "Si", "Si", "Si", "Si", "Si", "Ta", "Ta", "Ta", "Ta", "Si", "Si", "Si", "Si", "Si", "Si", "Si", "Si", "Ta", "Ta", "Ta", "Ta", "Si", "Si", "Si", "Si", "Si", "Si", "Si", "Si", "Ta", "Ta", "Ta", "Ta", "Si", "Si", "Si", "Si", "Si", "Si", "Si", "Si", "Ta", "Ta", "Ta", "Ta", "Si", "Si", "Si", "Si", "Si", "Si", "Si", "Si", "Ta", "Ta", "Ta", "Ta", "Si", "Si", "Si", "Si", "Si", "Si", "Si", "Si", "Cu", "Cu", "Cu", "Cu", "Cu", "Cu", "Cu", "Cu", "Cu", "Cu", "Cu", "Cu", "Cu", "Cu", "Cu", "Cu", "Cu", "Cu", "Cu", "Cu", "Cu", "Cu", "Cu", "Cu", "Cu", "Cu", "Cu", "Cu", "Cu", "Cu", "Cu", "Cu", "Cu", "Cu", "Cu", "Cu", "Cu", "Cu", "Cu", "Cu", "Cu", "Cu", "Cu", "Cu", "Cu", "Cu", "Cu", "Cu", "Cu", "Cu", "Cu", "Cu"], "positions_angstrom": [[2.385, 0.001, 5.676], [0.001, 4.129, 5.676], [7.151, 0.001, 5.676], [4.768, 4.129, 5.676], [0.022, 1.412, 5.501], [-2.362, 5.54, 5.501], [4.788, 1.412, 5.501], [2.405, 5.54, 5.501], [2.365, 2.716, 5.5], [-0.019, 6.844, 5.5], [7.131, 2.716, 5.5], [4.748, 6.844, 5.5], [-1.191, 2.064, 7.782], [-3.574, 6.192, 7.782], [3.576, 2.064, 7.782], [1.192, 6.192, 7.782], [1.261, 3.483, 7.76], [-1.122, 7.611, 7.76], [6.027, 3.483, 7.76], [3.644, 7.611, 7.76], [1.124, 0.645, 7.76], [-1.26, 4.773, 7.76], [5.89, 0.645, 7.76], [3.507, 4.773, 7.76], [1.192, 2.064, 9.962], [-1.192, 6.192, 9.962], [5.958, 2.064, 9.962], [3.575, 6.192, 9.962], [3.632, 0.655, 9.962], [1.249, 4.783, 9.962], [8.399, 0.655, 9.962], [6.016, 4.783, 9.962], [-1.249, 3.473, 9.962], [-3.632, 7.601, 9.962], [3.518, 3.473, 9.962], [1.134, 7.601, 9.962], [2.382, 0.003, 12.153], [0.001, 4.125, 12.152], [7.156, 0.002, 12.143], [4.76, 4.128, 12.143], [0.014, 1.314, 12.161], [-2.38, 5.447, 12.156], [4.774, 1.32, 12.156], [2.385, 5.45, 12.16], [2.368, 2.816, 12.161], [-0.003, 6.936, 12.156], [7.142, 2.809, 12.155], [4.762, 6.937, 12.158], [-1.193, 2.058, 14.345], [-3.578, 6.192, 14.359], [3.573, 2.071, 14.344], [1.192, 6.192, 14.365], [1.242, 3.472, 14.382], [-1.118, 7.619, 14.332], [6.02, 3.484, 14.329], [3.648, 7.617, 14.332], [1.138, 0.654, 14.382], [-1.267, 4.761, 14.332], [5.892, 0.643, 14.329], [3.5, 4.771, 14.33], [1.19, 2.061, 16.546], [-1.182, 6.184, 16.432], [5.941, 2.063, 16.425], [3.573, 6.198, 16.417], [3.691, 0.68, 16.577], [1.101, 4.808, 16.573], [8.227, 0.595, 16.592], [5.954, 4.807, 16.701], [-1.333, 3.431, 16.579], [-3.442, 7.568, 16.572], [3.653, 3.551, 16.585], [1.187, 7.585, 16.716], [0.107, 6.574, 18.713], [2.554, 7.092, 18.702], [0.848, 9.001, 18.728], [-1.029, 10.588, 18.564], [2.286, 4.394, 18.505], [4.865, 8.012, 18.452], [3.392, 10.066, 18.587], [1.54, 11.65, 18.698], [4.585, 5.289, 18.685], [-2.125, 8.259, 18.517], [5.952, 10.322, 19.015], [9.277, 4.116, 18.487], [7.026, 5.83, 18.693], [0.541, 5.02, 20.633], [3.054, 5.672, 20.634], [1.189, 7.577, 20.714], [-0.707, 9.393, 20.655], [-2.377, 11.426, 20.697], [5.574, 6.332, 20.654], [3.713, 8.284, 20.617], [1.888, 10.132, 20.652], [4.843, 3.746, 20.635], [8.151, 6.921, 20.63], [6.29, 8.73, 20.697], [4.413, 10.831, 20.711], [7.459, 4.404, 20.639], [0.822, 3.552, 22.637], [3.388, 4.187, 22.637], [1.555, 6.092, 22.637], [-0.278, 7.998, 22.637], [-2.112, 9.903, 22.637], [5.955, 4.822, 22.637], [4.122, 6.728, 22.637], [2.288, 8.633, 22.637], [0.455, 10.538, 22.637], [8.522, 5.457, 22.637], [6.688, 7.363, 22.637], [4.855, 9.268, 22.637], [3.022, 11.173, 22.637], [0.088, 6.516, 24.693], [2.655, 7.151, 24.693], [0.822, 9.056, 24.693], [-1.012, 10.961, 24.693], [1.922, 4.611, 24.693], [5.222, 7.786, 24.693], [3.388, 9.691, 24.693], [1.555, 11.596, 24.693], [4.488, 5.246, 24.693], [-1.745, 8.421, 24.693], [5.955, 10.326, 24.693], [8.888, 3.976, 24.693], [7.055, 5.881, 24.693]]}, "run_times": ["search of a film's placings with PET-MAD (124 atoms): 97 s on 16 vCPUs (AMD EPYC).", "r²SCAN+rVV10 relaxation of a slab, 5 runs (52 to 124 atoms): 34 to 362 s each on 16 vCPUs (AMD EPYC, Intel Xeon)."]}